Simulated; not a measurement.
{"formula": "CePa2Pu3P6", "space_group": "C2/m", "property": "magnetic ground state among collinear orders", "method": {"name": "r²SCAN", "program": "dft", "known_error": "On compounds of Ce, Yb and the actinides in our tests, it told rightly whether a magnet has a net moment or is an antiferromagnet in 29 of 41, and gave moments to 30 of 43 that have no magnetic order."}, "notes": ["The moments are spins alone, and a site's is that within a sphere whose radius is about 0.4 of its atom's shortest bond.", "A label such as Pu1 counts that element's sites, in the structure's order.", "Few compounds of Pa have been made, so a missing competing phase is likelier than usual.", "r²SCAN leaves the 4f electron of trivalent Ce at the Fermi level, which can make an insulator a metal. A partly filled 4f shell has several states in r²SCAN, and a calculation can end in one that is up to 0.1 eV per atom above the lowest.", "A partly filled 5f shell has several states in r²SCAN, and a calculation can end in one that is up to 0.1 eV per atom above the lowest, with another gap and another ranking of the magnetic orders. In our tests, r²SCAN's volumes for metals with moments on plutonium ran from 6% too small to 10% too large.", "The moments on plutonium are the spins alone, without the orbital moment, which opposes the spin and is usually as large or larger. The real moments on plutonium, and their order, may be quite different, and in many such metals they vanish. With five 5f electrons plutonium's real moment is about 1 μB at most, and with six it is zero, so a larger spin here doesn't mean a larger real moment.", "r²SCAN can give a metal moments that are too large, or that the real one lacks, and can choose the wrong order.", "The moment on Ce is the spin alone, without the orbital moment, which opposes the spin and is usually larger."], "caution": "Some of these results are doubtful; see the notes after them.", "values": {"magnetic_order": "ferrimagnetic", "kind_of_order_is_decided_in_this_method": false, "net_moment_μB_per_formula_unit": 15.47, "magnetisation_T": 0.65, "site_moments_μB": {"Ce": -0.8, "Pa": 0.21, "Pu1": 4.74, "Pu2": 4.76, "P1": -0.06, "P2": -0.06}, "spin_polarisation_at_fermi_level_percent": -16, "list_of_orders": [{"order": "the ground state's order (spins opposed in none of the Pu2–Pu2 pairs at 3.96 Å, none of the Pu1–Pu2 pairs at 4.01 Å, none at 4.06 Å, none at 7.01 Å and all of the Ce–Pu2 pairs at 4.03 Å)", "energy_meV_per_magnetic_atom": 0}, {"order": "spins opposed in none of the Pu2–Pu2 pairs at 3.96 Å, none of the Pu1–Pu2 pairs at 4.01 Å, none at 4.06 Å, all at 7.01 Å and half of the Ce–Pu2 pairs at 4.03 Å", "energy_meV_per_magnetic_atom": 1.2}, {"order": "spins opposed in none of the Pu2–Pu2 pairs at 3.96 Å, none of the Pu1–Pu2 pairs at 4.01 Å, all at 4.06 Å, all at 7.01 Å and half of the Ce–Pu2 pairs at 4.03 Å", "energy_meV_per_magnetic_atom": 41}, {"order": "spins opposed in all of the Pu2–Pu2 pairs at 3.96 Å, half of the Pu1–Pu2 pairs at 4.01 Å, none at 4.06 Å, half at 7.01 Å and half of the Ce–Pu2 pairs at 4.03 Å", "energy_meV_per_magnetic_atom": 50}]}, "structure": {"cell": {"a": 6.979, "b": 12.083, "c": 7.022, "beta": 109.35}, "sites": [["Ce", "2a", 0, 0, 0], ["Pa", "4g", 0, 0.333, 0], ["Pu", "2d", 0, 0.5, 0.5], ["Pu", "4h", 0, 0.1641, 0.5], ["P", "4i", 0.2613, 0, 0.7549], ["P", "8j", 0.2464, 0.3286, 0.7539]], "relaxed_in": "r²SCAN", "starting_structure": "a calculated one from the Alexandria database"}, "ground_state": {"method": "r²SCAN", "program": "dft", "energy_above_hull_meV_per_atom": 2}, "notes_on_the_results": {"notes": ["By their coarse meshes of k-points, the list's energies can be several meV off.", "The polarisation is averaged over about 0.1 eV, and is negative since it favours the minority spin.", "The magnetic order is undecided, since the lowest states are too close to rank with confidence. One of them has opposed spins and no net moment, and the values are for another. Spins are parallel out to 4.01 Å, and opposed in all of the Ce–Pu2 pairs at 4.03 Å and in all of the Ce–Pu1 pairs at 4.05 Å.", "This is the lowest state found from 17 collinear starts. The list's distances and energies, per Ce or Pu atom, are from rougher runs with fewer k-points, on the structure relaxed from parallel spins. Some spins of a parallel start turned over by themselves, so there is no relaxed parallel state to compare with. The list leaves out further states, from +55 up.", "Spin–orbit coupling, which is left out, splits the 5f bands of protactinium and plutonium, and DFT can miss strong correlation in them, so the real states at the Fermi level may be quite different.", "Its bands and formation energy have no values with spin–orbit coupling, since the run with it ended with other moments than the run without, which may or may not be the coupling's doing.", "The sizes of their spin moments in μB with the coupling, and in brackets without it, are: Ce 0.75 (0.80), Pa 0.19 (0.20), Pu 4.51 (4.75), net 16.24 (15.40) per formula unit."]}}